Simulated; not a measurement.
{"formula": "PbPaVO5", "space_group": "C2/c", "property": "refractive index and optical absorption", "method": {"name": "r²SCAN by independent particles, moved to HSE06's gap, without excitons, local fields, phonons or spin–orbit coupling", "program": "dft", "known_error": "We have no test on magnets, and in our tests on 54 other crystals with direct gaps over 1.2 eV, it missed the refractive index measured below the gap by 3% on average."}, "notes": ["Spin–orbit coupling, which is left out, narrows the band gap by an estimated 0.12 eV, and may move the onsets by as much.", "HSE06 can hold up moments and open a false gap in a compound that is really a metal, as many with one d electron or a mixed valence are.", "The onsets share the error of HSE06's gap. In our tests on seven magnetic oxides of Ti or V, HSE06's gap was 0.9 to 2.2 eV wider than the measured one.", "The remaining notes are on the crystal's structure and ground state.", "Few compounds of Pa have been made, so a missing competing phase is likelier than usual.", "With spin–orbit coupling a gap in r²SCAN is usually too narrow, so it needn't be nearer the real one than the gap without.", "r²SCAN can choose the wrong magnetic order, or give one to a crystal that really has none."], "caution": "Some of these results are doubtful; see the notes after them.", "structure": {"cell": {"a": 7.187, "b": 9.833, "c": 8.019, "beta": 113.94}, "sites": [["Pb", "4e", 0, 0.3292, 0.25], ["Pa", "4a", 0, 0, 0], ["V", "4e", 0, 0.6833, 0.25], ["O", "4e", 0, 0.0843, 0.25], ["O", "8f", 0.1063, 0.2044, 0.6189], ["O", "8f", 0.1875, 0.4381, 0.9129]], "relaxed_in": "r²SCAN", "starting_structure": "a calculated one from the Alexandria database"}, "values": {"refractive_index_at_long_wavelengths": 2.19, "electronic_permittivity": 4.77, "refractive_index_at_589_nm": 2.37, "refractive_index_at_589_nm_by_polarisation": {"at 32° from c": 2.29, "along b": 2.38, "at 56° from a": 2.46}, "birefringence_at_long_wavelengths": 0.118, "birefringence_at_589_nm": 0.174, "abbe_number": null, "onset_of_direct_absorption_at_1_per_μm_eV": 2.3, "onset_above_band_gap_eV": 0.25, "onset_of_direct_absorption_at_10_per_μm_eV": 2.8, "direct_absorption_at_589_nm_per_μm": 0.025, "efficiency_of_an_ideal_solar_cell_0.5_μm_thick_by_direct_absorption_percent": 14.8}, "ground_state": {"method": "r²SCAN", "program": "dft", "energy_above_hull_meV_per_atom": 144, "magnetic_order": "ferromagnetic", "kind_of_order_is_decided_in_this_method": false}, "notes_on_the_results": {"notes": ["Every transition is moved up by 1.56 eV, which makes the least direct gap 2.05 eV, as in HSE06. That is also its band gap.", "The transition across r²SCAN's least direct gap, at Γ, is forbidden or nearly so: its Kane energy 2|p|²/m is under 0.01 eV. No transition at that point up to 3.0 eV higher has a mean Kane energy of 1 eV.", "Some polarisation reaches 1 per μm at 2.27 eV, and at 2.49 eV all of them do, a spread of 0.22 eV. The first polarisation lies at 55° from c and the last along b, 90° apart.", "Up to 9 eV, the mean ε₂, smoothed by 0.1 eV, has a peak of 3.1 at 3.3 eV.", "Light of 589 nm lies above the direct gap, so the index there is the real part of a complex one, which we haven't tested and which can change fast with the wavelength. The mean index rises by 0.1369 from 656 to 486 nm, for an Abbe number of 10.1, which doesn't count, since the crystal absorbs at or near those wavelengths.", "Sunlight (AM1.5G) offers 13.5 mA/cm² above the band gap of 2.05 eV, of which a film 500 nm thick on a mirror, with no reflection at its front, absorbs 9.2. With only the radiative loss of a perfect absorber with that gap, a film's efficiency would be 14.8%. That is as uncertain as the absorption near the edge.", "The shift exceeds the gap that it corrects, so the strength of the absorption near the edge is uncertain. Where that absorption is strong, the index is uncertain too, even at long wavelengths. In a magnet one shift for all transitions is crude, and those within an ion's own shell, which colour many such crystals, are missing. If p, d or f levels of Pb and Pa form a band edge, spin–orbit coupling mixes them, which can brighten a weak or forbidden transition, though not one that parity forbids, and can shrink the spread between polarisations. r²SCAN misplaces the f levels of Pa, so the transitions from or to them are unreliable.", "The remaining notes are on the crystal's structure and ground state.", "The magnetic order is undecided, since the lowest states are too close to rank with confidence.", "The gap depends on the order: in r²SCAN and on the same k-points, another state, with opposed spins and no net moment, has a gap that is 0.19 eV wider.", "Without a U, the gap in r²SCAN of a compound with moments on an open d shell can be several times too narrow."]}, "run_times": {"this_property": ["HSE06 single point with band energies (16 atoms, 30 k-points, bands at 5 k-points, spin-polarised): 5.5 min on 16 vCPUs (Intel Xeon).", "r²SCAN single point with independent-particle optics, 2 runs (16 atoms, 160 k-points, spin-polarised): 56 s (1 k-point for the optics, 54 empty bands) and 17 min (88 empty bands, k·p interpolation between the k-points) on 16 vCPUs (Intel Xeon).", "Together these used 6.2 vCPU-hours."]}}